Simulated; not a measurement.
{"formula": "Mg2HgTe3", "space_group": "Cc", "property": "point defect", "of": {"defect": "Te vacancy", "site": ["Te", "4a", 0.3739, 0.0854, 0.1207]}, "method": {"name": "r²SCAN+rVV10 supercell at one k-point, searched from several starting structures in PBEsol, corrected for its size, and set against HSE06's band edges", "program": "VASP 6.6.1, with our DFT code for the band edges and the permittivity, and pydefect 0.10.1 for the correction", "known_error": "Seven anion vacancies' levels were 0.6 eV from measured ones on average; formation energies were 0.5 eV off for Schottky and Frenkel pairs, nearly all in halides, and a like calculation of neutral oxygen vacancies was 0.8 eV off."}, "notes": ["Only the nearest neighbours are listed, so longer bonds may be left out.", "The remaining notes are on the crystal's structure and ground state.", "The gap in r²SCAN+rVV10 is typically 20 to 30% too narrow, by our tests.", "With spin–orbit coupling a gap in r²SCAN+rVV10 is usually too narrow, so it needn't be nearer the real one than the gap without."], "caution": "Some of these results are doubtful; see the notes after them.", "values": {"host_band_gap_eV": 2.08, "stable_charges": [2, 0], "further_charges_may_be_stable": true, "transition_levels": [{"charges": "+2/0", "above_valence_band_eV": 0.82, "below_conduction_band_eV": 1.25}], "formation_energy_with_fermi_level_at_valence_band_top_eV": {"+2": 0.27, "0": 1.92}, "formation_energy_with_fermi_level_in_mid_gap_eV": 1.92, "growth_for_these_energies": {"favours_the_defect": "most", "chemical_potentials_from_elements_at_0_K_eV": {"Te": -0.32}, "in_equilibrium_with": ["the phases into which the crystal would decompose, in its place", "elemental Hg", "solid HgTe from the Materials Project"]}, "opposite_growth": {"chemical_potentials_from_elements_at_0_K_eV": {"Te": -0.09}, "in_equilibrium_with": ["the phases into which the crystal would decompose, in its place", "solid MgTe from the Materials Project", "solid MgTe₂ from the Materials Project"], "adds_to_formation_energy_eV": 0.23}}, "structure": {"cell": {"a": 7.917, "b": 13.709, "c": 7.936, "beta": 109.59}, "sites": [["Mg", "4a", 0, 0.0827, 0], ["Mg", "4a", 0.0044, 0.2496, 0.5006], ["Hg", "4a", 0.0025, 0.4159, 0.9991], ["Te", "4a", 0.3739, 0.0854, 0.1207], ["Te", "4a", 0.3771, 0.253, 0.6286], ["Te", "4a", 0.3832, 0.4161, 0.128]], "relaxed_in": "r²SCAN+rVV10", "starting_structure": "a calculated one from the Alexandria database"}, "ground_state": {"method": "r²SCAN+rVV10", "program": "our DFT code", "energy_above_hull_meV_per_atom": 12, "magnetic_order": "none"}, "notes_on_the_results": {"notes": ["Charges from +2 to 0 were calculated, in a supercell of 48 atoms whose images lie 12.1 Å apart. There, at one mean-value k-point, away from Γ, VASP relaxed ten defect structures with PBEsol, and then, with r²SCAN+rVV10, the best at each charge that the defect held. A relaxation stops, often at its first step in the second functional, once it is predicted to gain under 4 meV more in the first or 8 meV in the second, and that gain is counted. One that runs out of steps may have up to 50 meV left. The size correction (after Kumagai and Oba) uses a static permittivity of 10.3 to 11.1 by axis. Of three sites it is on the one that is lowest at a charge of +2, by 0.33 and 0.33 eV in PBEsol. Its other charges were started only there, and on another site its levels may differ.", "Aligned by the mean electrostatic potential, HSE06's valence-band top lies 0.25 eV below r²SCAN+rVV10's, and its conduction-band bottom 0.12 eV above r²SCAN+rVV10's, whose gap is 1.71 eV with the supercell's settings. These values leave out spin–orbit coupling, which narrows the ground state's gap by 0.24 eV. Unless it is said below, a deep level stays put while those edges move, so its depth changes by that edge's shift.", "The level (+2/0) takes more than one electron at once (negative U), and there the charge +1 lies 0.35 eV higher with its electron self-trapped (and its self-interaction taken out).", "At a charge of +2, its 2 nearest Mg (at first 2.79 Å away) move about 0.7 Å outwards, and its 2 nearest Hg (at first 2.83 Å away) move about 0.7 Å outwards. At a charge of 0, one Hg atom nearby moves 1.6 Å towards the site, and then has 2 Mg at 3.07 to 3.12 Å and 3 Te at 3.23 to 3.40 Å.", "These energies put the crystal 12 meV per atom above its competing phases of other formulas, which is within the functional's error, so it is taken as level with them, which narrows the chemical potentials' range or fixes them.", "The following capture's numbers are only for information, and aren't settled, since one of its two states is never stable. At a charge of +1 the defect can capture a hole from the valence-band top, which frees 1.17 eV. The atoms then move, by 17.0 amu^½ Å in mass-weighted distance, and give 1.08 eV to phonons, so the emission peaks at 0.09 eV. Of that relaxation, 0.09 eV is the correction for the cell's size, mostly for the ions' polarisation beyond it. The motion and its forces are only those within the cell. By the forces that set off that motion, the phonons' mean energy is 10 meV, and so the Huang–Rhys factor is 106. That makes the band 0.25 eV wide at half its height in the cold, and 0.56 eV at 300 K. The two states' parabolas cross 0.00 eV up, which is the classical barrier to capture without light. Any error in HSE06's gap passes into these energies. This capture is at the level (+2/+1), 1.17 eV above the valence-band top and 0.90 eV below the conduction-band bottom. That isn't among the levels above, since the state at a charge of +1 misses being stable by 0.35 eV where it comes nearest. In that state the electron traps itself. 42% of its orbital is on one Hg, with 42% in all on three Te nearby. The Hg's 3 bonds to Te, of 2.75 Å, lengthen by 0.22 Å. The Hg moves 1.15 Å relative to those neighbours.", "No run was made at a negative charge, since the search stops where PBEsol shows no level of the defect's own for more electrons, so such a state isn't ruled out.", "A separate search, for the crystal's doping limits, found this defect lower, with a formation energy at the valence-band top of 3.63 eV at a charge of −1 and 4.76 eV at −2, though perhaps on another site. So a stable charge or a level may be missing or wrong here.", "With the Fermi level at the valence-band top, the formation energy is 1.45 eV at a charge of +1. By these runs that charge is never stable."]}, "run_times": {"this_property": ["Our DFT code, r²SCAN single point, 2 runs (12 atoms): 13 s (3×3×3 k-mesh) and 30 s (96 k-points) on 4 vCPUs (AMD EPYC).", "Our DFT code, r²SCAN single point with band energies (12 atoms, 3×3×3 k-mesh, bands at 80 k-points): 18 s on 16 vCPUs (AMD EPYC).", "Our DFT code, r²SCAN single point with band energies, 4 runs (12 atoms): from 15 s (3×3×3 k-mesh, bands at 8 k-points) to 34 s (60 k-points, bands at 4 k-points) on 4 vCPUs (AMD EPYC), summing to 85 s.", "Our DFT code, HSE06 single point with band energies (12 atoms, 3×3×3 k-mesh, bands at 3 k-points): 2.5 min on 16 vCPUs (AMD EPYC).", "Our DFT code, r²SCAN DFPT Γ-point phonons, permittivity and Born charges with their ground state (12 atoms, 36 k-points, 6×6×6 k-mesh for the density and further k-points of its own for the field's response): 3.6 min on 16 vCPUs (AMD EPYC).", "pydefect, finite-size charge corrections, 12 runs: 2 to 4 s each on 4 vCPUs (AMD EPYC), summing to 27 s.", "Its runs, timed or not, include those on the perfect crystal, and any on an element, but not those behind its hull of competing phases."]}}